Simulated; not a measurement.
{"formula": "Ca3WO6", "space_group": "P2_1/c", "property": "point defect", "of": {"defect": "F on O's site", "site": ["O", "4e", 0.2609, 0.7251, 0.4279]}, "method": {"name": "r²SCAN supercell at one k-point, searched from several starting structures in PBEsol, relaxed in VASP, given its energies by single points in our DFT code, corrected for its size, and set against HSE06's band edges, with VASP's changes of energy in a larger supercell of 200 atoms", "program": "VASP 6.6.1 for the supercells' structures, with our DFT code for their energies, our DFT code for the band edges and the permittivity, and pydefect 0.10.1 for the correction", "known_error": "Twenty donors' levels were 0.15 eV from measured ones on average, but the seven deeper than 0.1 eV were 0.4 off and the worst 1.4; formation energies were 0.5 eV off for Schottky and Frenkel pairs, nearly all in halides, and a like calculation of neutral oxygen vacancies was 0.8 eV off; those tests had no larger supercell. All those tests but the oxygen vacancies' had VASP's energies for the supercells, and not our DFT code's. The cells weren't relaxed again in our DFT code, which would usually change the energies only slightly. A capture's relaxation and emission peak are more sensitive to that."}, "notes": ["Only the nearest neighbours are listed, so longer bonds may be left out. An element's sites are numbered in the order in which the structure lists them. In such a compound of W, HSE06's gap may be too wide as well as too narrow, and the levels' depths err with it. The edges' error also passes into the formation energies of charged states, and of those with a shallow or localised carrier.", "The remaining notes are on the crystal's structure and ground state.", "A real form can lie above another if it is made at high pressure or temperature. DFT can also misrank two forms, as r²SCAN puts rutile above anatase, and hcp Co above bcc.", "In a wide-gap oxide of Ti, V, Nb, Ta, Mo or W, the gap in r²SCAN is typically 0 to 15% below the measured edge of absorption, by our tests."], "caution": "Some of these results are doubtful; see the notes after them.", "values": {"host_band_gap_eV": 4.68, "stable_charges": [1, 0], "further_charges_may_be_stable": true, "transition_levels": [{"charges": "+1/0", "above_valence_band_eV": 3.88, "below_conduction_band_eV": 0.8, "kind": "electron localised at the defect"}], "formation_energy_with_fermi_level_at_valence_band_top_eV": {"+1": -3.09, "0": 0.79}, "formation_energy_with_fermi_level_in_mid_gap_eV": -0.75, "growth_for_these_energies": {"favours_the_defect": "most", "chemical_potentials_from_elements_at_0_K_eV": {"F": -4.8, "O": -3.53}, "in_equilibrium_with": ["elemental W", "solid CaF₂ from the Materials Project"]}, "unpaired_electrons": {"+1": 0, "0": 1}, "capture_of_a_carrier": {"charge_before": 0, "captures": "hole", "zero_phonon_line_eV": 3.88, "relaxation_energy_eV": 1.02, "mean_phonon_energy_meV": 83, "huang_rhys_factor": 12.3, "classical_barrier_to_nonradiative_capture_eV": 1.99, "emission_peak_if_radiative_eV": 2.85, "emission_width_at_300_K_eV": 0.71}}, "structure": {"cell": {"a": 5.527, "b": 5.814, "c": 9.693, "beta": 124.47}, "sites": [["Ca", "2a", 0, 0, 0], ["Ca", "4e", 0.2265, 0.0586, 0.7431], ["W", "2d", 0.5, 0, 0.5], ["O", "4e", 0.1658, 0.1755, 0.4496], ["O", "4e", 0.2609, 0.7251, 0.4279], ["O", "4e", 0.3912, 0.0545, 0.2753]], "relaxed_in": "r²SCAN", "starting_structure": "a measured one from the Crystallography Open Database"}, "ground_state": {"method": "r²SCAN", "program": "our DFT code", "energy_above_hull_meV_per_atom": 8, "magnetic_order": "none"}, "notes_on_the_results": {"notes": ["Charges from +1 to −1 were calculated, in a supercell of 80 atoms whose images lie 11.1 Å apart. There, at one mean-value k-point, away from Γ, VASP relaxed 37 defect structures with PBEsol, and then, with r²SCAN, the best at each charge that the defect held. A relaxation stops, often at its first step in the second functional, once it is predicted to gain under 4 meV more in the first or 8 meV in the second, and that gain is counted. One that runs out of steps may have up to 50 meV left. The size correction (after Kumagai and Oba) uses a static permittivity of 19 to 33 by axis. Each of three sites of O had its own search through the charges. The numbers here are for the site O2, on which the defect costs least in r²SCAN, to within 0.05 eV, at a charge of 0.", "Aligned by the mean electrostatic potential, HSE06's valence-band top lies 0.73 eV below r²SCAN's, and its conduction-band bottom 0.42 eV above r²SCAN's, whose gap is 3.53 eV with the supercell's settings. These values leave out spin–orbit coupling, which narrows the ground state's gap by 0.07 eV. Unless it is said below, a deep level stays put while those edges move, so its depth changes by that edge's shift.", "The formation energies and levels are from single points in our DFT code with r²SCAN, at the same k-point, on the structures that VASP relaxed: the perfect cell's and the defect's at a charge of +1, and also as the trapped electron distorts it. The elements' energies are our DFT code's too, as the chemical potentials are. The structures, the spins, the orbitals that decide which states count, the changes in the larger supercell and the relaxation that follows a capture are VASP's. So are r²SCAN's own gap and band edges above, and the energy by which the perfect crystal traps a carrier, which therefore compares only roughly with the energies here. Any other structure's energy is VASP's, plus the two codes' difference at the nearest of those charges.", "With r²SCAN, VASP also relaxed the states that are stable or nearly so in a larger supercell, of 200 atoms whose images lie 14.8 Å apart, and corrected them likewise. That changed their energies by −0.03 eV at +1 and +0.01 eV at 0 with the electron trapped. The results include those changes, while the structures, the relaxation that follows a capture and any other state's energy are the first cell's. Counting from the valence-band top, the first cell alone gave (+1/0) at 3.84 eV.", "At the level (+1/0) the electron is localised on a single W (one with 1 F and 5 O neighbours). Its energy is taken from the orbital that it fills, in the distorted cell with that orbital empty, since r²SCAN would spread it out, and moves with the conduction-band bottom from r²SCAN to HSE06. It isn't known whether the defect can turn negative, since no starting structure put a second electron into the first one's distortion.", "At a charge of +1, it has 1 W at 2.28 Å, 3 Ca at 2.31 to 2.65 Å and 4 O at 2.71 to 2.78 Å, where O had 1 W at 1.94 Å, 3 Ca at 2.33 to 2.56 Å and 4 O at 2.70 to 2.75 Å. At a charge of 0 the defect has the localised electron. 71% of its orbital is on one W. The W's 5 bonds to O, of 1.81 to 1.90 Å, lengthen by between 0.00 and 0.07 Å, and its bond to F, of 2.28 Å, lengthens by 0.05 Å.", "At a charge of 0 the defect can capture a hole from the valence-band top, which frees 3.88 eV. The atoms then move, by 1.6 amu^½ Å in mass-weighted distance, and give 1.02 eV to phonons, so the emission peaks at 2.85 eV. Of that relaxation, 0.38 eV is the correction for the cell's size, mostly for the ions' polarisation beyond it. The motion and its forces are only those within the cell. By the forces that set off that motion, the phonons' mean energy is 83 meV, and so the Huang–Rhys factor is 12. That makes the band 0.69 eV wide at half its height in the cold, and 0.71 eV at 300 K. The two states' parabolas cross 2.0 eV up, which is the classical barrier to capture without light. Any error in HSE06's gap passes into these energies. Stiff modes rule the phonons' mean energy, so the Huang–Rhys factor is a lower bound. The hole is taken from its band's edge, though by this method it first traps itself in this crystal, by 0.90 eV, which would lower the zero-phonon line by as much. In our tests in GaN, this method's emission peaks were 0.15 to 0.9 eV too low.", "At a charge of −1 the extra electrons spread widely from each of the search's usual starting structures that settled in PBEsol, whose conduction band lies too low. So four distorted starting structures were relaxed again at a k-point where that band lies 0.12 eV higher. None gave a settled structure with those electrons localised in the gap. A DX centre isn't ruled out.", "The levels on the other sites are only for information, and are from r²SCAN's energies in the first supercell, counted from HSE06's valence-band top. On O3 it costs 0.02 eV more in mid-gap, and has (+1/0) at 3.86 eV. On O1 it costs 0.18 eV more in mid-gap, and has (+1/0) at 3.66 eV.", "By this method an electron also traps itself in the perfect crystal, by 0.46 eV, so no more than the rest of its depth binds it to the defect.", "F₂ and O₂ are taken as no richer than at 1000 K and 1 bar, and all else is at 0 K. With the Fermi level less than 3.09 eV above the valence-band top its energy is below zero, so it would form until it had pushed the Fermi level back. The supercell's shape and volume were held, and the strain around this F reaches its images, so the formation energies may be too high or too low.", "The remaining notes are on the crystal's structure and ground state.", "The crystal lies 8 meV per atom above another structure of this formula, one from the Materials Project in space group R-3."]}, "run_times": {"this_property": ["Our DFT code, r²SCAN single point (20 atoms, 36 k-points): 11 s on 4 vCPUs (Intel Xeon Platinum 8488C).", "Our DFT code, HSE06 single point with band energies (20 atoms, 24 k-points, bands at 6 k-points): 92 s on 16 vCPUs (Intel Xeon).", "Our DFT code, r²SCAN single point with band energies (20 atoms, 72 k-points, bands at 4 k-points): 17 s on 4 vCPUs (Intel Xeon).", "Our DFT code, r²SCAN DFPT Γ-point phonons, permittivity and Born charges with their ground state (20 atoms, 36 k-points, further k-points of its own for the field's response): 55 s on 16 vCPUs (AMD EPYC).", "pydefect, finite-size charge corrections, 57 runs: 2 to 3 s each on 4 vCPUs, summing to 2.0 min.", "Our DFT code, r²SCAN single point, 3 runs (80 atoms, 1 k-point): from 25 s (charged cell) to 33 s on 4 vCPUs (Intel Xeon), summing to 90 s.", "Our DFT code, r²SCAN single point with band energies (20 atoms, 72 k-points, bands at 14 k-points): 15 s on 4 vCPUs (Intel Xeon).", "Its runs, timed or not, include those on the perfect crystal, and any on an element, but not those behind its hull of competing phases."]}}